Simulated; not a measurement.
{"formula": "Rb2NpNbO6", "space_group": "Fm-3m", "property": "band gap", "method": {"name": "HSE06, without phonons or spin–orbit coupling", "program": "dft", "known_error": "We have no test on such magnets, and in our tests on four magnetic dioxides of actinides HSE06 missed the measured gap by 0.3 eV on average."}, "notes": ["Whether the gap is direct is judged in the zone of the magnetic cell, which is twice as large as the crystal's primitive cell and folds its bands.", "Spin–orbit coupling, which is left out, splits a partly filled f shell, and may change this gap markedly.", "The remaining notes are on the crystal's structure and ground state.", "A partly filled 5f shell has several states in r²SCAN, and a calculation can end in one that is up to 0.1 eV per atom above the lowest, with another gap and another ranking of the magnetic orders.", "The ground state's moments on neptunium are the spins alone, without the orbital moments that spin–orbit coupling brings. The real moments on neptunium, and their order, may be quite different, or they may vanish.", "r²SCAN puts the filled 5f levels of neptunium too high and the empty ones too low, so the real gap may be much wider than r²SCAN's, as it was by 1.5 to 2 eV in our tests of three dioxides.", "r²SCAN can choose the wrong magnetic order, or give one to a crystal that really has none."], "caution": "Some of these results are doubtful; see the notes after them.", "values": {"band_gap_eV": 2.53, "gap_type": "direct", "least_direct_gap_eV": 2.53, "band_gap_with_spin_orbit_eV": null}, "structure": {"cell": {"a": 8.35}, "sites": [["Rb", "8c", 0.25, 0.25, 0.25], ["Np", "4a", 0, 0, 0], ["Nb", "4b", 0.5, 0.5, 0.5], ["O", "24e", 0.2592, 0, 0]], "relaxed_in": "r²SCAN", "starting_structure": "a calculated one from the Alexandria database"}, "ground_state": {"method": "r²SCAN", "program": "dft", "energy_above_hull_meV_per_atom": 54, "band_gap_eV": 0.76, "band_gap_with_spin_orbit_eV": 0.55, "magnetic_order": "antiferromagnetic"}, "notes_on_the_results": {"notes": ["HSE06's state is the lower of two that were found with the d or f orbitals filled differently, by 70 meV per atom.", "HSE06 with spin–orbit coupling isn't set up here for magnets. The change that the coupling makes in r²SCAN would leave a gap of 2.32 eV, but what it does to this partly filled shell there needn't hold in HSE06.", "The remaining notes are on the crystal's structure and ground state.", "In its magnetic order, a distortion strains the crystal by up to 0.4%, which is averaged out in the structure that is given."]}, "run_times": {"this_property": ["HSE06 single point with band energies, 2 runs (20 atoms, 36 k-points, bands at 2 k-points, spin-polarised): 13 to 18 min each on 16 vCPUs (Intel Xeon).", "PBEsol+U single point, 2 runs (20 atoms, 16 k-points, spin-polarised): 20 to 26 s each on 4 vCPUs (Intel Xeon).", "PBEsol+U search for the lowest filling of the orbitals (20 atoms, 16 k-points, spin-polarised, light settings): 5.0 min on 4 vCPUs (Intel Xeon).", "Together these used 8.5 vCPU-hours."]}}